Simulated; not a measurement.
{"subject": "A step of wet etching: the Si–N bond of SiF₃–NHSiH₃, attacked in water by HF, with 2 further water molecules", "context": "The cluster is a free molecule that stands for one site of silicon nitride, with no lattice to hold it. The etchant is met in dilute HF. Clusters and etchants are crossed systematically, so this needn't be a workable etch, and one step's rate isn't a film's etch rate.", "cluster_smiles": "F[Si:1](F)(F)[NH:2][SiH3]", "etchant_smiles": "[FH:3]", "numbered_atoms": "1 is the centre, 2 leaves it, and 3 or an atom like it attacks. Protons on N, O, S and halogens are free to move, so the names are of the starting forms.", "total_charge": 0, "method": {"search": "A learned potential (OrbMol-v2), with a correction for the solvent that we fitted to DFT, searched at random for the complexes, intermediates and saddles, with protons passing directly or by way of the other molecules. It kept only paths on which the named etchant breaks the named bond, though a water may bind the centre too, and which leave the cluster's other bonds whole. So an attack by another of the molecules, on another bond or on a capping group may be faster. Most of that search ran on a quicker network that we taught to copy the potential, which then refined the lowest. All structures are closed shells, so no path by way of radicals, or of the solid's own electrons and holes, was searched.", "structures_and_vibrations": "B3LYP-D4 in PySCF, in a C-PCM continuum of water with SMD's radii (but at least 2 Å for metals), then converged the lowest candidates, followed each saddle downhill to both its ends by relaxations in short steps, and gave the vibrations, by differences of its forces. Its basis is def2-SVP on H to F, and def2-TZVP on heavier atoms without the main groups' f functions, with diffuse functions on N, chalcogens and halogens. Every structure, vibration and energy here is from DFT or beyond. ", "energies": "Final energies are single points by PySCF, in the def2-TZVPD basis with density fitting, in SMD's continuum of water at 25 °C, with SMD18's radii for Br and I and at least 2 Å for each metal. Elements past Kr have def2's scalar-relativistic core potentials, and there is no other relativity, no spin–orbit coupling and no counterpoise correction. The second continuum is C-PCM, with 1.2 times the van der Waals radii (1.32 Å for H, and at least 2.4 Å for metals) and no surface tensions. The values in a vacuum are on the same structures. There most ions with two or more negative charges don't bind their last electrons, which only the basis holds in. CCSD(T) is a composite estimate of its basis limit in a vacuum, with ωB97M-V's solvation energy added: Hartree–Fock in quadruple zeta, MP2's correlation extrapolated from triple and quadruple zeta (both by PySCF), and Psi4's DLPNO-CCSD(T) less its local MP2 in triple zeta, with its normal cut-offs, but for a tight one on pairs and looser ones on triples. The bases are jun-cc-pV(n+d)Z for H, B to F and Al to Cl, cc-pwCVnZ for the d block, and aug-cc-pwCVnZ less its highest diffuse shell for the heavier p block, with core potentials from Cu on. The d block's outer cores and the heavier p block's d shells are correlated, and other cores are frozen. On 14 small reactions of ours, the local approximation was 0.014 eV (0.6% of their mean size) from canonical CCSD(T) on average, and at most 0.04 eV (3%), and bound every complex a little too weakly.", "charges_and_bond_orders": "Charges, Wiberg's bond orders (both in intrinsic atomic orbitals) and frontier levels are ωB97M-V's in SMD. Atoms are numbered by their lines in that point's own structure, and angles are in degrees.", "free_energies": "A free energy adds to each method's energy the zero-point and thermal terms of a rigid rotor and harmonic oscillator, with Grimme's free-rotor entropy for soft modes, at 1 mol/L. Each state is the lowest arrangement that was found for it, with no symmetry number or entropy of conformers, so values are for one bond. Changes of conformer and of hydrogen bonds, the moves of protons away from an intermediate's centre or within the reactants' and products' complexes, and a metal's uptake of water are all taken to be fast.", "barriers_and_rates": "The barrier is the largest rise in free energy along the path, from the separate reactants, their complex, or any intermediate that is reached before that rise's top. B3LYP-D4, with estimated thermal terms, judges which minima off the path are so reached. But where such a minimum seemed deep enough to raise the barrier, and its way in lay within about 30 kJ/mol of that top, ωB97M-V at 25 °C settles it for all methods. Every method's barrier is along the path that is lowest by ωB97M-V, which needn't be its own lowest. Rates are Eyring's, with no tunnelling or recrossing. The continuum is that of pure water at 25 °C at every temperature, which is a rough stand-in for a hot or concentrated bath, and its own entropy is counted in the energy. Bringing molecules together costs a gas's entropy here, so a barrier from the separate reactants probably grows too fast with temperature, by roughly 15 kJ/mol in 100 K, and these rates give no reliable activation energy."}, "known_errors": "These calculations missed their check against measurements, in every method. On 31 measured rates of molecules in water, ωB97M-V's barriers are 13 kJ/mol (17%) off on average, which is over a hundredfold in rate. It orders 49 of 53 clearly different pairs of molecules' rates rightly, but its differences are about as far off as the measured ones are large. Against 19 etch rates of Si, Ge and their compounds, each taken as one site's barrier, it's 27 kJ/mol (30%) off, and orders only 16 of 21 clear pairs rightly, so it doesn't predict selectivities. Its 22 activation energies are 30 kJ/mol (51%) too low on average. No molecule tested an oxidation, fluoride's attack on Si, or any bond of Si or Ge but Si–O, and nothing tested HfO₂, ZrO₂, a low-k film or any III–V compound but AlN. For Si–N bonds, ωB97M-V's barriers are 38 kJ/mol (40%) too low on average against six etch rates of silicon nitride, and they wrongly make it faster than silica in dilute HF. In our own tests, three new searches in place of the one, with an earlier and less thorough way of following them up, moved 102 barriers by 4 kJ/mol (6%) on average, 13 of them by over 10, and by at most 26. Converging and vibrating the structures again in a triple-zeta basis on every atom moved 21 smaller cases' barriers by 1.2 kJ/mol (1.4%) on average, and by at most 4. The forces leave out the grid's response. Adding it, on a finer grid, moved 34 structures' free energies by 0.3 kJ/mol on average (0.4% of a typical barrier), and by at most 3.", "separate_reactants": {"about": "The zero of every level is the cluster alone at 1 mol/L, and the etchant together with its waters at 1 mol/L, each in the continuum.", "cluster": {"centre": "Si2", "centre's_charge": 2.09, "centre's_neighbours": [{"atoms": "Si2–N5", "group": "NH(Si), which leaves", "length_ang": 1.665, "bond_order": 0.86, "charge": -1.22, "hydrogen_bonds_accepted": 0}, {"atoms": "Si2–F1", "group": "F", "length_ang": 1.595, "bond_order": 0.65, "charge": -0.57, "hydrogen_bonds_accepted": 0, "angle_from_the_leaving_atom": 115}, {"atoms": "Si2–F3", "group": "F", "length_ang": 1.59, "bond_order": 0.65, "charge": -0.57, "hydrogen_bonds_accepted": 0, "angle_from_the_leaving_atom": 111}, {"atoms": "Si2–F4", "group": "F", "length_ang": 1.592, "bond_order": 0.65, "charge": -0.57, "hydrogen_bonds_accepted": 0, "angle_from_the_leaving_atom": 113}], "highest_filled_eV": -10.574, "lowest_empty_eV": 0.729, "imaginary_modes_counted_as_real_per_cm": ["52i"]}, "etchant_with_its_waters": {"molecules": "HF + 2 H₂O", "highest_filled_eV": -11.916}}, "mechanism": "associative: the centre takes a new group, and the bond breaks afterwards", "lowest_path_found": [{"point": "the reactants' complex", "molecules": "Si₂H₄NF₃ + HF + 2 H₂O", "free_energy_at_25_C_kJ_per_mol": {"ωB97M-V": 28.2, "PBE0-D3(BJ)": 28.2, "r²SCAN-D4": 22.9, "LC-ωPBE-D3(BJ)": 31.4, "CCSD(T)": 32.3, "ωB97M-V in C-PCM": 33.2}, "energy_without_thermal_terms_by_ωB97M-V_kJ_per_mol": -22.7, "centre": "Si2", "centre's_charge": 2.07, "centre's_neighbours": [{"atoms": "Si2–N5", "group": "NH(Si), which leaves", "length_ang": 1.676, "bond_order": 0.84, "charge": -1.21, "hydrogen_bonds_accepted": 1}, {"atoms": "Si2–F1", "group": "F", "length_ang": 1.591, "bond_order": 0.66, "charge": -0.57, "hydrogen_bonds_accepted": 0, "angle_from_the_leaving_atom": 115}, {"atoms": "Si2–F3", "group": "F", "length_ang": 1.592, "bond_order": 0.66, "charge": -0.57, "hydrogen_bonds_accepted": 0, "angle_from_the_leaving_atom": 116}, {"atoms": "Si2–F4", "group": "F", "length_ang": 1.594, "bond_order": 0.65, "charge": -0.57, "hydrogen_bonds_accepted": 0, "angle_from_the_leaving_atom": 109}]}, {"point": "saddle 1", "what": "Between the two ends of its descents, Si2–F7 forms and H14 moves from F7 to O8.", "unstable_mode_per_cm": "128i", "that_mode_mostly_changes": ["Si2–F7", "O8–H14", "F7–H14"], "free_energy_at_25_C_kJ_per_mol": {"ωB97M-V": 29.8, "PBE0-D3(BJ)": 33.8, "r²SCAN-D4": 22.7, "LC-ωPBE-D3(BJ)": 34.6, "CCSD(T)": 40.8, "ωB97M-V in C-PCM": 38.5}, "energy_without_thermal_terms_by_ωB97M-V_kJ_per_mol": -24.1, "centre": "Si2", "centre's_charge": 2.04, "centre's_neighbours": [{"atoms": "Si2–N5", "group": "NH(Si), which leaves", "length_ang": 1.677, "bond_order": 0.85, "charge": -1.21, "hydrogen_bonds_accepted": 0}, {"atoms": "Si2–F1", "group": "F", "length_ang": 1.604, "bond_order": 0.63, "charge": -0.57, "hydrogen_bonds_accepted": 0, "angle_from_the_leaving_atom": 120}, {"atoms": "Si2–F3", "group": "F", "length_ang": 1.618, "bond_order": 0.61, "charge": -0.6, "hydrogen_bonds_accepted": 0, "angle_from_the_leaving_atom": 103}, {"atoms": "Si2–F4", "group": "F", "length_ang": 1.598, "bond_order": 0.64, "charge": -0.57, "hydrogen_bonds_accepted": 0, "angle_from_the_leaving_atom": 120}, {"atoms": "Si2–F7", "group": "FH", "length_ang": 2.372, "bond_order": 0.14, "charge": -0.57, "hydrogen_bonds_accepted": 0, "angle_from_the_leaving_atom": 80}], "other_changing_bonds": [{"atoms": "F7–H14", "length_ang": 1.123, "bond_order": 0.42}, {"atoms": "O8–H14", "length_ang": 1.227, "bond_order": 0.4}]}, {"point": "intermediate 1", "what": "an adduct", "molecules": "Si₂H₄NF₄⁻ + H₃O⁺ + H₂O", "free_energy_at_25_C_kJ_per_mol": {"ωB97M-V": 13.9, "PBE0-D3(BJ)": 13.9, "r²SCAN-D4": 3.4, "LC-ωPBE-D3(BJ)": 15.2, "CCSD(T)": 24.7, "ωB97M-V in C-PCM": 31.8}, "energy_without_thermal_terms_by_ωB97M-V_kJ_per_mol": -53.7, "centre": "Si2", "centre's_charge": 2.01, "centre's_neighbours": [{"atoms": "Si2–N5", "group": "NH(Si), which leaves", "length_ang": 1.749, "bond_order": 0.71, "charge": -1.17, "hydrogen_bonds_accepted": 1}, {"atoms": "Si2–F1", "group": "F", "length_ang": 1.695, "bond_order": 0.51, "charge": -0.63, "hydrogen_bonds_accepted": 0, "angle_from_the_leaving_atom": 91}, {"atoms": "Si2–F3", "group": "F", "length_ang": 1.636, "bond_order": 0.6, "charge": -0.6, "hydrogen_bonds_accepted": 0, "angle_from_the_leaving_atom": 121}, {"atoms": "Si2–F4", "group": "F", "length_ang": 1.633, "bond_order": 0.6, "charge": -0.6, "hydrogen_bonds_accepted": 0, "angle_from_the_leaving_atom": 123}, {"atoms": "Si2–F7", "group": "F", "length_ang": 1.722, "bond_order": 0.48, "charge": -0.62, "hydrogen_bonds_accepted": 1, "angle_from_the_leaving_atom": 91}]}, {"point": "saddle 2", "what": "Between the two ends of its descents, H15 moves from O8 to N5.", "unstable_mode_per_cm": "784i", "that_mode_mostly_changes": ["N5–H15", "O8–H15"], "free_energy_at_25_C_kJ_per_mol": {"ωB97M-V": 9.1, "PBE0-D3(BJ)": 6.3, "r²SCAN-D4": -4.0, "LC-ωPBE-D3(BJ)": 8.1, "CCSD(T)": 19.0, "ωB97M-V in C-PCM": 21.2}, "energy_without_thermal_terms_by_ωB97M-V_kJ_per_mol": -49.0, "note": "By ωB97M-V, with the thermal terms, it lies under a neighbouring minimum, and so is no barrier from that side.", "centre": "Si2", "centre's_charge": 2.03, "centre's_neighbours": [{"atoms": "Si2–N5", "group": "NH(Si), which leaves", "length_ang": 1.783, "bond_order": 0.64, "charge": -1.1, "hydrogen_bonds_accepted": 1}, {"atoms": "Si2–F1", "group": "F", "length_ang": 1.681, "bond_order": 0.53, "charge": -0.64, "hydrogen_bonds_accepted": 0, "angle_from_the_leaving_atom": 91}, {"atoms": "Si2–F3", "group": "F", "length_ang": 1.692, "bond_order": 0.51, "charge": -0.63, "hydrogen_bonds_accepted": 0, "angle_from_the_leaving_atom": 89}, {"atoms": "Si2–F4", "group": "F", "length_ang": 1.63, "bond_order": 0.61, "charge": -0.59, "hydrogen_bonds_accepted": 0, "angle_from_the_leaving_atom": 122}, {"atoms": "Si2–F7", "group": "F", "length_ang": 1.644, "bond_order": 0.59, "charge": -0.58, "hydrogen_bonds_accepted": 1, "angle_from_the_leaving_atom": 121}], "other_changing_bonds": [{"atoms": "N5–H15", "length_ang": 1.371, "bond_order": 0.36}, {"atoms": "O8–H15", "length_ang": 1.167, "bond_order": 0.47}]}, {"point": "intermediate 2", "what": "an adduct", "molecules": "Si₂H₅NF₄ + 2 H₂O", "free_energy_at_25_C_kJ_per_mol": {"ωB97M-V": -23.7, "PBE0-D3(BJ)": -19.6, "r²SCAN-D4": -27.5, "LC-ωPBE-D3(BJ)": -21.3, "CCSD(T)": -20.5, "ωB97M-V in C-PCM": -18.3}, "energy_without_thermal_terms_by_ωB97M-V_kJ_per_mol": -84.3, "centre": "Si2", "centre's_charge": 2.06, "centre's_neighbours": [{"atoms": "Si2–N5", "group": "NH₂(Si), which leaves", "length_ang": 1.923, "bond_order": 0.48, "charge": -0.96, "hydrogen_bonds_accepted": 0}, {"atoms": "Si2–F1", "group": "F", "length_ang": 1.633, "bond_order": 0.58, "charge": -0.58, "hydrogen_bonds_accepted": 1, "angle_from_the_leaving_atom": 87}, {"atoms": "Si2–F3", "group": "F", "length_ang": 1.623, "bond_order": 0.61, "charge": -0.59, "hydrogen_bonds_accepted": 0, "angle_from_the_leaving_atom": 88}, {"atoms": "Si2–F4", "group": "F", "length_ang": 1.621, "bond_order": 0.61, "charge": -0.59, "hydrogen_bonds_accepted": 0, "angle_from_the_leaving_atom": 88}, {"atoms": "Si2–F7", "group": "F", "length_ang": 1.655, "bond_order": 0.58, "charge": -0.62, "hydrogen_bonds_accepted": 0, "angle_from_the_leaving_atom": 179}]}, {"point": "saddle 3", "what": "Between the two ends of its descents, Si2–O8 forms.", "unstable_mode_per_cm": "66i", "that_mode_mostly_changes": ["Si2–O8"], "free_energy_at_25_C_kJ_per_mol": {"ωB97M-V": -15.3, "PBE0-D3(BJ)": -7.6, "r²SCAN-D4": -18.4, "LC-ωPBE-D3(BJ)": -10.4, "CCSD(T)": -11.0, "ωB97M-V in C-PCM": -11.9}, "energy_without_thermal_terms_by_ωB97M-V_kJ_per_mol": -78.9, "centre": "Si2", "centre's_charge": 2.05, "centre's_neighbours": [{"atoms": "Si2–N5", "group": "NH₂(Si), which leaves", "length_ang": 1.929, "bond_order": 0.47, "charge": -0.96, "hydrogen_bonds_accepted": 0}, {"atoms": "Si2–F1", "group": "F", "length_ang": 1.621, "bond_order": 0.6, "charge": -0.6, "hydrogen_bonds_accepted": 0, "angle_from_the_leaving_atom": 91}, {"atoms": "Si2–F3", "group": "F", "length_ang": 1.634, "bond_order": 0.58, "charge": -0.59, "hydrogen_bonds_accepted": 0, "angle_from_the_leaving_atom": 86}, {"atoms": "Si2–F4", "group": "F", "length_ang": 1.63, "bond_order": 0.6, "charge": -0.6, "hydrogen_bonds_accepted": 0, "angle_from_the_leaving_atom": 87}, {"atoms": "Si2–F7", "group": "F", "length_ang": 1.654, "bond_order": 0.58, "charge": -0.61, "hydrogen_bonds_accepted": 0, "angle_from_the_leaving_atom": 173}, {"atoms": "Si2–O8", "group": "OH₂", "length_ang": 3.06, "bond_order": 0.05, "charge": -0.74, "hydrogen_bonds_accepted": 1, "angle_from_the_leaving_atom": 90}]}, {"point": "intermediate 3", "what": "an adduct", "molecules": "Si₂H₇NOF₄ + H₂O", "free_energy_at_25_C_kJ_per_mol": {"ωB97M-V": -51.7, "PBE0-D3(BJ)": -40.6, "r²SCAN-D4": -54.0, "LC-ωPBE-D3(BJ)": -50.0, "CCSD(T)": -41.7, "ωB97M-V in C-PCM": -43.7}, "energy_without_thermal_terms_by_ωB97M-V_kJ_per_mol": -123.4, "centre": "Si2", "centre's_charge": 1.99, "centre's_neighbours": [{"atoms": "Si2–N5", "group": "NH₂(Si), which leaves", "length_ang": 1.961, "bond_order": 0.43, "charge": -0.94, "hydrogen_bonds_accepted": 0}, {"atoms": "Si2–F1", "group": "F", "length_ang": 1.67, "bond_order": 0.54, "charge": -0.63, "hydrogen_bonds_accepted": 0, "angle_from_the_leaving_atom": 89}, {"atoms": "Si2–F3", "group": "F", "length_ang": 1.671, "bond_order": 0.55, "charge": -0.63, "hydrogen_bonds_accepted": 0, "angle_from_the_leaving_atom": 177}, {"atoms": "Si2–F4", "group": "F", "length_ang": 1.682, "bond_order": 0.51, "charge": -0.63, "hydrogen_bonds_accepted": 0, "angle_from_the_leaving_atom": 88}, {"atoms": "Si2–F7", "group": "F", "length_ang": 1.678, "bond_order": 0.52, "charge": -0.64, "hydrogen_bonds_accepted": 0, "angle_from_the_leaving_atom": 87}, {"atoms": "Si2–O8", "group": "OH₂", "length_ang": 1.884, "bond_order": 0.4, "charge": -0.7, "hydrogen_bonds_accepted": 0, "angle_from_the_leaving_atom": 86}]}, {"point": "held point 1", "what": "No lower saddle was found for this part, in which Si2–N5 breaks. In its place this is the structure relaxed with Si2–N5 held apart, from which DFT falls to the bonded side when it's let go.", "force_left_on_that_bond_eV_per_ang": 0.15, "free_energy_at_25_C_kJ_per_mol": {"ωB97M-V": -5.8, "PBE0-D3(BJ)": 1.2, "r²SCAN-D4": -12.5, "LC-ωPBE-D3(BJ)": -1.9, "CCSD(T)": 2.0, "ωB97M-V in C-PCM": 2.8}, "energy_without_thermal_terms_by_ωB97M-V_kJ_per_mol": -57.1, "centre": "Si2", "centre's_charge": 2.08, "centre's_neighbours": [{"atoms": "Si2–N5", "group": "NH₂(Si), which leaves", "length_ang": 3.415, "bond_order": 0.03, "charge": -1.03, "hydrogen_bonds_accepted": 0}, {"atoms": "Si2–F1", "group": "F", "length_ang": 1.635, "bond_order": 0.6, "charge": -0.6, "hydrogen_bonds_accepted": 0, "angle_from_the_leaving_atom": 73}, {"atoms": "Si2–F3", "group": "F", "length_ang": 1.617, "bond_order": 0.61, "charge": -0.6, "hydrogen_bonds_accepted": 0, "angle_from_the_leaving_atom": 178}, {"atoms": "Si2–F4", "group": "F", "length_ang": 1.653, "bond_order": 0.56, "charge": -0.62, "hydrogen_bonds_accepted": 0, "angle_from_the_leaving_atom": 84}, {"atoms": "Si2–F7", "group": "F", "length_ang": 1.658, "bond_order": 0.56, "charge": -0.62, "hydrogen_bonds_accepted": 0, "angle_from_the_leaving_atom": 81}, {"atoms": "Si2–O8", "group": "OH₂", "length_ang": 1.762, "bond_order": 0.52, "charge": -0.7, "hydrogen_bonds_accepted": 0, "angle_from_the_leaving_atom": 71}]}, {"point": "the products' complex", "molecules": "SiHOF₄⁻ + SiH₆N⁺ + H₂O", "free_energy_at_25_C_kJ_per_mol": {"ωB97M-V": -59.5, "PBE0-D3(BJ)": -53.7, "r²SCAN-D4": -64.7, "LC-ωPBE-D3(BJ)": -56.2, "CCSD(T)": -53.8, "ωB97M-V in C-PCM": -55.5}, "energy_without_thermal_terms_by_ωB97M-V_kJ_per_mol": -128.1, "centre": "Si2", "centre's_charge": 2.05, "centre's_neighbours": [{"atoms": "Si2–N5", "group": "NH₃(Si), which leaves", "length_ang": 3.786, "bond_order": 0, "charge": -0.79, "hydrogen_bonds_accepted": 0}, {"atoms": "Si2–F1", "group": "F", "length_ang": 1.64, "bond_order": 0.59, "charge": -0.6, "hydrogen_bonds_accepted": 0}, {"atoms": "Si2–F3", "group": "F", "length_ang": 1.687, "bond_order": 0.53, "charge": -0.64, "hydrogen_bonds_accepted": 0}, {"atoms": "Si2–F4", "group": "F", "length_ang": 1.633, "bond_order": 0.6, "charge": -0.6, "hydrogen_bonds_accepted": 0}, {"atoms": "Si2–F7", "group": "F", "length_ang": 1.703, "bond_order": 0.5, "charge": -0.63, "hydrogen_bonds_accepted": 1}, {"atoms": "Si2–O9", "group": "OH", "length_ang": 1.665, "bond_order": 0.7, "charge": -0.89, "hydrogen_bonds_accepted": 1}]}], "barrier": {"at_25_C_kJ_per_mol": {"ωB97M-V": 45.8, "PBE0-D3(BJ)": 41.8, "r²SCAN-D4": 41.5, "LC-ωPBE-D3(BJ)": 48.1, "CCSD(T)": 43.7, "ωB97M-V in C-PCM": 46.5}, "range_over_the_methods_kJ_per_mol": 6.6, "that_range_as_percent_of_ωB97M-V's_barrier": 14, "by_ωB97M-V_it_runs": "from intermediate 3 to held point 1", "its_parts_by_ωB97M-V_kJ_per_mol": {"energy_in_a_vacuum": 50.6, "the_continuum": 15.7, "zero_point_energy": -14.5, "thermal_enthalpy": 3.2, "minus_T_times_entropy": -9.1}, "the_same_rise_by_the_structures'_B3LYP-D4_kJ_per_mol": 46.6}, "rates": [{"celsius": 25, "barrier_by_ωB97M-V_kJ_per_mol": 45.8, "log10_of_the_rate_per_second_with_1_mol_per_L_of_etchant": {"ωB97M-V": 4.8, "PBE0-D3(BJ)": 5.5, "r²SCAN-D4": 5.5, "LC-ωPBE-D3(BJ)": 4.4, "CCSD(T)": 5.1, "ωB97M-V in C-PCM": 4.6}}, {"celsius": 80, "barrier_by_ωB97M-V_kJ_per_mol": 45.0, "log10_of_the_rate_per_second_with_1_mol_per_L_of_etchant": {"ωB97M-V": 6.2, "PBE0-D3(BJ)": 6.4, "r²SCAN-D4": 6.9, "LC-ωPBE-D3(BJ)": 5.9, "CCSD(T)": 5.4, "ωB97M-V in C-PCM": 5.7}}], "net_reaction": {"about": "That bond's reaction with the neutral reagent, between separate molecules in the continuum with no explicit water, each at 1 mol/L but for water, which is pure. Against eight measured equilibria, ωB97M-V's net reactions are 28 kJ/mol (109%) too favourable for the four in which HF replaces a borate's OH, and 6 (47%) off on average for the rest. Against the NBS tables (Wagman et al., J. Phys. Chem. Ref. Data 11, Suppl. 2, 1982), ωB97M-V in SMD hydrates a lone HF 14 kJ/mol (43%) too weakly, and a water 4 kJ/mol (16%) too strongly, which by itself makes the side with HF too high.", "smiles": "F + F[Si](F)(F)N[SiH3] >> F[Si](F)(F)F + N[SiH3]", "free_energy_at_25_C_kJ_per_mol": {"ωB97M-V": -42.2, "PBE0-D3(BJ)": -39.2, "r²SCAN-D4": -49.1, "LC-ωPBE-D3(BJ)": -36.0, "CCSD(T)": -45.0, "ωB97M-V in C-PCM": -45.2}, "energy_without_thermal_terms_by_ωB97M-V_kJ_per_mol": -36.1}, "other_saddles_or_held_points": {"about": "These are the structures' own B3LYP-D4 energies, with no thermal terms, above the reactants' complex. None is on the paths above.", "list": [{"between": ["intermediate 3", "an adduct"], "is_a_saddle": true, "energy_kJ_per_mol": -22.5, "changing_bonds_ang": ["O–H 2.92"]}, {"between": ["intermediate 3", "an adduct"], "is_a_saddle": true, "energy_kJ_per_mol": -14.3, "changing_bonds_ang": ["Si–F 2.33", "F–H 1.06", "O–H 1.32"]}, {"between": ["an adduct", "an adduct"], "is_a_saddle": true, "energy_kJ_per_mol": -13.5, "changing_bonds_ang": ["Si–F 2.29", "F–H 1.04", "O–H 1.35"]}, {"between": ["an adduct", "an adduct"], "is_a_saddle": true, "energy_kJ_per_mol": 4.1, "changing_bonds_ang": ["N–H 1.59", "F–H 1.00", "F–H 1.89", "O–H 1.15", "O–H 1.28"]}, {"between": ["the reactants' complex", "an adduct"], "is_a_saddle": true, "energy_kJ_per_mol": 8.2, "changing_bonds_ang": ["Si–O 3.27"]}]}, "starts_in_the_search": 10034, "doubts": ["Some of these results are doubtful; see the notes after them."], "series": ["Si–NHSiH₃, with NH₂ or F on the centre, in which what changes is the number of F groups on the centre", "Si–NHSiH₃, with OH or F on the centre, in which what changes is the number of F groups on the centre", "SiF–NHSiH₃, with F or NHSiH₃ on the centre, in which what changes is the number of NHSiH₃ groups on the centre", "SiF₃ bound to N, in which what changes is the group that leaves", "SiF₃ bound to SiH₃ through a bridge, in which what changes is the bridge", "SiF₃–NHSiH₃ with each etchant"], "structures_ang": {"the separate cluster": ["F -2.493 -0.786 0.443", "Si -0.960 -1.150 0.191", "F -0.866 -1.523 -1.352", "F -0.737 -2.488 1.025", "N 0.131 0.044 0.590", "Si 0.981 1.204 -0.412", "H 0.312 0.137 1.595", "H 0.671 2.580 0.040", "H 0.517 0.998 -1.800", "H 2.444 0.985 -0.320"], "the reactants' complex": ["F 1.436 -1.470 -0.687", "Si -0.124 -1.718 -0.507", "F -0.250 -2.988 0.445", "F -0.642 -2.209 -1.933", "N -1.005 -0.368 -0.050", "Si -2.541 0.232 -0.664", "F 0.876 -0.798 2.132", "O 1.017 1.952 -0.590", "O 2.363 1.031 1.555", "H -0.791 -0.076 0.911", "H -2.605 1.679 -0.361", "H -3.689 -0.455 -0.025", "H -2.565 -0.004 -2.123", "H 1.524 -0.051 1.908", "H 0.321 1.267 -0.595", "H 1.468 1.849 -1.443", "H 1.964 1.417 0.728", "H 3.243 0.710 1.300"], "saddle 1": ["F -1.549 1.382 -0.081", "Si -1.447 0.500 1.254", "F -1.784 1.632 2.359", "F -2.755 -0.412 1.366", "N 0.038 -0.098 1.755", "Si 1.084 -1.396 1.229", "F -1.068 -1.132 -0.426", "O -0.139 -0.416 -2.462", "O 0.802 1.974 -1.891", "H 0.385 0.384 2.588", "H 2.188 -1.397 2.223", "H 0.427 -2.722 1.267", "H 1.673 -1.165 -0.109", "H -0.622 -0.802 -1.402", "H 0.283 0.483 -2.287", "H 0.582 -1.015 -2.722", "H 0.213 2.238 -1.165", "H 1.689 1.961 -1.498"], "intermediate 1": ["F 1.357 1.540 -1.615", "Si -0.212 1.019 -1.241", "F -0.393 2.299 -0.238", "F -0.676 1.259 -2.788", "N 0.407 -0.510 -0.658", "Si 2.021 -1.108 -1.024", "F -1.820 0.539 -0.857", "O -2.411 0.017 1.758", "O 0.002 -0.481 2.030", "H -0.301 -1.250 -0.663", "H 2.040 -2.527 -0.589", "H 2.350 -1.052 -2.468", "H 3.035 -0.355 -0.254", "H -2.386 0.273 0.808", "H -2.728 0.801 2.236", "H -1.045 -0.244 2.026", "H 0.482 0.229 2.496", "H 0.278 -0.450 1.041"], "saddle 2": ["F -2.599 -0.359 0.343", "Si -1.142 -1.197 0.333", "F 0.328 -2.033 0.285", "F -1.781 -2.362 1.276", "N -0.294 0.212 1.023", "Si 1.141 -0.015 2.062", "F -1.272 -1.384 -1.296", "O 0.531 1.719 -0.844", "O 0.209 0.355 -3.014", "H -0.966 0.853 1.459", "H 1.288 1.248 2.823", "H 0.950 -1.142 3.000", "H 2.328 -0.229 1.211", "H -0.287 -0.410 -2.668", "H 0.131 1.015 -0.005", "H -0.040 2.507 -0.882", "H 1.035 -0.016 -3.366", "H 0.441 1.235 -1.740"], "intermediate 2": ["F 1.519 -0.383 -0.571", "Si 0.650 0.558 -1.586", "F 1.072 2.106 -1.828", "F -0.730 0.001 -2.228", "N -0.360 1.130 -0.053", "Si 0.540 1.647 1.438", "F 1.539 0.046 -2.884", "O 0.090 -2.898 0.192", "O -1.945 -1.105 0.699", "H -0.991 1.883 -0.358", "H 0.808 0.420 2.210", "H -0.339 2.574 2.178", "H 1.786 2.312 1.010", "H 0.817 -2.292 -0.027", "H -0.054 -3.409 -0.620", "H -1.268 -1.810 0.554", "H -2.133 -1.127 1.650", "H -1.001 0.346 0.224"], "saddle 3": ["F 1.738 -1.968 -1.175", "Si 1.384 -0.465 -0.678", "F 1.479 -0.351 0.950", "F 0.876 0.448 -1.928", "N -0.467 -0.938 -0.415", "Si -0.898 -2.060 0.943", "F 2.924 0.119 -0.834", "O 0.777 2.394 0.228", "O -1.811 1.500 0.243", "H -0.823 -1.309 -1.306", "H 0.147 -3.096 1.038", "H -2.207 -2.657 0.600", "H -0.989 -1.244 2.166", "H -0.950 1.981 0.255", "H 1.014 3.078 -0.418", "H 1.143 2.711 1.069", "H -1.014 -0.055 -0.268", "H -2.323 1.914 -0.468"], "intermediate 3": ["F -0.524 2.593 0.506", "Si -0.077 1.283 -0.430", "F -0.982 1.764 -1.750", "F -1.328 0.319 0.151", "N 1.028 0.643 1.058", "Si 0.266 -0.437 2.295", "F 1.305 2.026 -1.025", "O 0.494 -0.258 -1.350", "O -1.207 -2.053 -2.088", "H 1.412 1.477 1.520", "H -0.866 0.283 2.905", "H -0.122 -1.693 1.630", "H 1.309 -0.701 3.312", "H 1.852 0.173 0.663", "H -0.199 -0.951 -1.629", "H 1.093 -0.105 -2.100", "H -2.077 -1.672 -2.293", "H -1.377 -2.690 -1.375"], "held point 1": ["F -0.481 2.613 0.385", "Si -0.437 1.717 -0.981", "F -1.276 2.499 -2.121", "F -1.677 0.781 -0.417", "N 1.431 0.052 1.344", "Si 0.240 -0.715 2.325", "F 1.048 2.352 -1.357", "O 0.164 0.227 -1.705", "O -0.780 -2.059 -1.522", "H 1.941 0.852 1.717", "H -0.693 0.322 2.829", "H -0.490 -1.697 1.484", "H 0.763 -1.457 3.510", "H 2.052 -0.523 0.776", "H -0.270 -0.740 -1.617", "H 1.053 0.197 -2.098", "H -1.644 -2.136 -1.961", "H -0.943 -2.286 -0.590"], "the products' complex": ["F 0.977 -0.179 -1.819", "Si 1.728 -1.190 -0.770", "F 3.211 -0.477 -1.143", "F 2.261 -2.620 -1.351", "N -1.756 0.057 0.030", "Si -1.530 1.619 -0.902", "F 0.217 -1.906 -0.446", "O -0.285 0.057 2.383", "O 1.859 -0.794 0.843", "H -1.357 0.129 1.007", "H -0.180 2.095 -0.564", "H -2.585 2.514 -0.392", "H -1.707 1.292 -2.327", "H 0.529 -0.237 1.911", "H -0.069 0.932 2.739", "H 2.675 -0.324 1.073", "H -1.245 -0.745 -0.385", "H -2.743 -0.222 0.112"]}, "notes_on_the_results": {"doubts": ["The highest point of the climb is held point 1, and no saddle, so the barrier is only a rough one."]}, "run_times": ["search by a learned potential (OrbMol-v2) plus a model of solvation, 2 runs (8 to 18 atoms): 125 to 1,111 s each on 16 vCPUs (AMD EPYC).", "convergence of saddles, with the descents to their ends, by B3LYP-D4 in C-PCM water, in PySCF, 9 runs (18 atoms): 278 to 554 s each on 8 vCPUs (AMD EPYC, Intel Xeon).", "relaxation of the lowest candidates by B3LYP-D4 in C-PCM water, in PySCF, 5 runs (18 atoms): 222 to 350 s each on 8 vCPUs (AMD EPYC, Intel Xeon).", "vibrations by B3LYP-D4 in C-PCM water, in PySCF, 9 runs (18 atoms): 238 to 317 s each on 16 vCPUs (AMD EPYC, Intel Xeon).", "def2-TZVPD single points in PySCF, in four functionals in SMD water, and in ωB97M-V also in C-PCM and a vacuum, 18 runs (2 to 18 atoms): 11 to 404 s each on 4 vCPUs (AMD EPYC, Intel Xeon).", "search by a learned potential (OrbMol-v2) plus a model of solvation, 4 runs (2 to 10 atoms): 11 to 213 s each on 4 vCPUs (AMD EPYC, Intel Xeon).", "relaxation of the lowest candidates by B3LYP-D4 in C-PCM water, in PySCF, 5 runs (2 to 10 atoms): 12 to 163 s each on 4 vCPUs (AMD EPYC, Intel Xeon).", "vibrations by B3LYP-D4 in C-PCM water, in PySCF, 5 runs (2 to 10 atoms): 7 to 110 s each on 4 vCPUs (AMD EPYC)."]}